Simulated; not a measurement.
{"formula": "Rb2RhTe3O12", "space_group": "R-3m", "property": "electric field gradients and quadrupole couplings", "method": {"name": "r²SCAN", "program": "dft", "known_error": "In our tests on 74 crystals, none a known magnet or with a U, 83 quadrupole couplings lay typically 10% from the measured ones, but small ones can be far off, and in four salts with nearly degenerate d orbitals Fe's Mössbauer splittings were mostly 1.6 to 3 times too large."}, "notes": ["The gradients are for atoms at rest. Vzz is the tensor's principal value of largest size. A coupling is the size of eQVzz/h, for the isotope's tabulated quadrupole moment Q (Stone, IAEA, INDC(NDS)-0833, 2021). A site's number counts its element's sites in the structure's order.", "Spin–orbit coupling is left out, which can move the gradients at and beside Te. In our tests it moved some heavy elements' by next to nothing, and Bi's in Bi₂Se₃ by over half.", "The remaining notes are on the crystal's structure and ground state.", "The magnetic orders were compared without spin–orbit coupling, which is strong on Rh, and can change which is lowest.", "r²SCAN can choose the wrong magnetic order, or give one to a crystal that really has none."], "caution": "The crystal's structure or ground state is in some doubt; see the notes after the results.", "structure": {"cell": {"a": 7.223, "c": 17.16}, "sites": [["Rb", "6c", 0, 0, 0.3734], ["Rh", "3a", 0, 0, 0], ["Te", "9d", 0.5, 0, 0.5], ["O", "18h", 0.1309, 0.8691, 0.1902], ["O", "18h", 0.1354, 0.8646, 0.9409]], "relaxed_in": "r²SCAN", "starting_structure": "a guess, made by putting other elements into another crystal's structure, and relaxing or resizing it with learned potentials"}, "values": {"sites": {"Rb": {"Vzz_1e21_V_per_m2": 0.85, "asymmetry": 0.19, "Vzz_axis": "at 58° to its shortest bond (to O)", "isotope": "87Rb", "quadrupole_coupling_size_MHz": 2.75, "highest_NQR_line_MHz": 1.38}, "Rh": {"Vzz_1e21_V_per_m2": -16.1, "asymmetry": 0.11}, "Te": {"Vzz_1e21_V_per_m2": -19.9, "asymmetry": 0.11}, "O1": {"Vzz_1e21_V_per_m2": 14.4, "asymmetry": 0.5, "isotope": "17O", "quadrupole_coupling_size_MHz": 8.91, "highest_NQR_line_MHz": 2.56}, "O2": {"Vzz_1e21_V_per_m2": 14.4, "asymmetry": 0.67, "isotope": "17O", "quadrupole_coupling_size_MHz": 8.91, "highest_NQR_line_MHz": 2.49}}}, "ground_state": {"method": "r²SCAN", "program": "dft", "energy_above_hull_meV_per_atom": 0, "magnetic_order": "antiferromagnetic"}, "notes_on_the_results": {"notes": ["The gradients are those of the magnetic state, whose order, uneven filling of the orbitals or slight distortion can give a site a gradient or an asymmetry that the structure's symmetry forbids. Where it makes a site's atoms differ, the largest is given. Vzz runs from −19.9 to −14.5 at Te and from +13.1 to +14.4 at O2. An NQR line leaves out the hyperfine field of that order, which would split it.", "The remaining notes are on the crystal's structure and ground state.", "A distortion to a lower symmetry strains the crystal by up to 0.3% and shifts atoms by up to 0.09 Å, which is averaged out in the structure that is given.", "The ground state's band edges weren't searched for again with spin–orbit coupling, so its gap with that may be too wide.", "Without a U, the gap in r²SCAN of a compound with moments on an open d shell can be several times too narrow."]}, "run_times": {"this_property": ["r²SCAN single point with electric field gradients (36 atoms, 75 k-points, spin-polarised): 58 s on 16 vCPUs (Intel Xeon)."]}}